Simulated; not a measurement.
{"material": "amorphous Ga₃₀Ge₁₄As₆Te₅₀", "nominal_atomic_percent": {"As": 6.0, "Ga": 30.0, "Ge": 14.0, "Te": 50.0}, "how_its_cells_were_made": "A learned potential (a NEP) cooled 6 melts of about 100 atoms (starting temperature 1200 K) at 0.7 K/ps, under 0.3 GPa, and another, PET-MAD, annealed them. VASP, in r²SCAN+rVV10 without spin, then relaxed each glass's atoms and volume at 0 K. The melts were cooled under a load, which was chosen to bring six trial glasses near their measured densities. So fast a quench leaves more disorder than a real glass has, and the composition may really crystallise or unmix.", "cell": "Number 6 of 6. One cell's values scatter about the glass's.", "atoms_in_the_cell": {"As": 6, "Ga": 30, "Ge": 14, "Te": 50}, "structure": {"method": "A learned potential's quench, last relaxed in r²SCAN+rVV10 by our DFT code.", "cubic_cell_side_angstrom": 14.553, "positions_angstrom": {"As": [[9.19, 4.42, 0.18], [1.82, 13.06, 11.23], [5.02, 8.26, 12.92], [9.48, 4.06, 8.69], [11.42, 12.55, 0.73], [10.81, 11.54, 9.23]], "Ga": [[9.63, 7.93, 9.03], [14.45, 1.5, 7.46], [2.09, 9.34, 8.03], [13.99, 1.84, 2.87], [5.47, 12.61, 1.6], [7.76, 12.55, 5.14], [0.7, 5.06, 4.65], [8.88, 2.41, 11.79], [10.25, 9.07, 14.47], [12.44, 2.18, 0.99], [13.95, 1.88, 11.61], [13.52, 12.33, 1.96], [5.23, 4.11, 13.63], [7.16, 0.85, 8.63], [4.85, 4.73, 2.93], [2.83, 7.43, 11.96], [7.03, 4.63, 8.18], [11.49, 14.17, 5.3], [7.9, 2.93, 1.77], [2.19, 0.34, 14.32], [4.39, 10.71, 6.02], [8.31, 11.4, 9.39], [12.71, 7.22, 7.94], [0.85, 11.6, 5.03], [3.96, 2.82, 9.15], [12.37, 6.33, 1.91], [3.9, 6.24, 6.52], [6.99, 9.22, 11.72], [1.98, 12.88, 8.71], [1.1, 4.14, 0.27]], "Ge": [[5.96, 9.22, 2.53], [4.27, 12.1, 12.2], [9.31, 12.95, 2.05], [10.86, 7.53, 11.21], [6.49, 3.02, 11.79], [14.29, 12.05, 12.37], [9.97, 11.36, 13.47], [8.86, 0.85, 2.85], [11.08, 2.03, 8.0], [1.83, 7.47, 9.64], [7.91, 6.22, 1.33], [11.47, 0.24, 14.32], [3.79, 10.2, 13.92], [5.78, 6.43, 14.47]], "Te": [[5.56, 0.78, 10.71], [0.15, 11.19, 7.61], [3.9, 6.77, 1.67], [1.94, 1.11, 11.73], [14.08, 7.28, 5.68], [7.19, 8.98, 9.08], [9.2, 8.32, 2.32], [11.5, 7.56, 4.04], [12.65, 14.12, 7.67], [1.42, 9.2, 13.31], [12.46, 7.65, 14.28], [13.46, 3.12, 9.34], [11.54, 10.28, 11.41], [3.19, 12.7, 4.83], [13.88, 13.99, 3.96], [6.41, 6.61, 6.6], [6.16, 2.51, 6.92], [4.02, 11.1, 8.67], [10.9, 4.06, 2.13], [6.42, 14.25, 3.57], [0.95, 12.65, 0.21], [14.16, 10.18, 3.25], [5.28, 2.65, 1.32], [7.0, 12.98, 7.62], [8.69, 7.58, 12.8], [2.88, 8.56, 5.58], [10.35, 6.0, 7.22], [10.26, 12.0, 4.41], [9.73, 1.52, 5.31], [7.21, 10.89, 0.72], [2.22, 5.32, 8.25], [1.9, 2.08, 1.76], [13.38, 3.65, 13.53], [13.64, 3.07, 5.25], [6.78, 10.12, 5.11], [9.5, 0.7, 9.79], [2.34, 0.65, 7.54], [2.7, 4.66, 12.77], [13.83, 7.18, 10.27], [5.84, 5.16, 10.41], [8.95, 0.68, 13.78], [3.2, 4.15, 4.92], [0.42, 5.95, 2.14], [3.65, 10.71, 2.06], [4.73, 14.1, 14.05], [7.4, 4.96, 3.63], [10.32, 4.5, 11.13], [7.26, 11.84, 11.82], [11.08, 9.56, 7.48], [12.54, 14.24, 11.92]]}}, "density": {"method": "The volume that VASP's r²SCAN+rVV10 gave after the learned potential's quench.", "known_error": "It was about 4% under the measured density in 32 chalcogenide glasses and films.", "g_per_cm3": 5.35}, "thermal_conductivity": {"method": "Calculated by the harmonic theory of Allen and Feldman, in r²SCAN+rVV10 without spin, by our plane-wave PAW DFT code. That relaxed the cell's atoms again at its volume, to 0.003 eV/Å, and found its force constants by perturbation theory, at 420 eV and Γ. They were interpolated to 4×4×4 wavevectors, with the long-ranged forces of the Born charges. A mode's diffusivity sums its couplings to the others by the heat flux, and we gave that sum's delta function a Gaussian's standard deviation of 0.37 meV, which is four spacings of the lower half of the modes. The modes have Bose–Einstein statistics, and the structure is frozen at every temperature. Anharmonicity, the long free paths of sound waves, any electrons' heat and a film's interfaces are left out.", "known_error": "It usually reads low, and it failed its check on changes. For about 35 chalcogenide glasses and films at room temperature, it gave a median of about 0.75 of the measured value, and 0.6 to 1.15 for eight in ten. Most bulk selenides read about 0.7, as did Ge₂Sb₂Te₅, the best-measured film, while one laboratory's films and two Te-rich glasses mostly read high. It followed the changes among bulk Ge–Ga–Se glasses, but among like tellurides it did worse than assuming none. Other temperatures are unchecked, and many such glasses soften or crystallise below 600 K.", "at_300_k_w_per_m_k": 0.168, "along_x_y_and_z_at_300_k_w_per_m_k": [0.18, 0.154, 0.168], "by_temperature_w_per_m_k": {"100 K": 0.152, "150 K": 0.161, "200 K": 0.165, "250 K": 0.167, "300 K": 0.168, "400 K": 0.169, "500 K": 0.169, "600 K": 0.169}}, "dielectric_response": {"method": "Perturbation theory in r²SCAN+rVV10 by our DFT code, on one shifted k-point, with the ions' part from the harmonic modes at Γ. One soft mode can dominate that part in a cell.", "known_error": "These weren't checked against measurements, and defect levels in a quenched cell's gap can inflate them. In 99 chalcogenide cells the electronic constant was a median 6% above that of a method in VASP, and the static one 9%. In this cell, the program warned that the k-points may be too few for this response.", "electronic_dielectric_constant": 14.2, "static_dielectric_constant": 22.1, "mean_born_charges_e": {"As": -0.69, "Ga": 2.27, "Ge": 1.65, "Te": -1.74}}, "run_times": ["r²SCAN+rVV10 relaxation, perturbation theory with a field and Allen–Feldman sums in our DFT code (100 atoms): 3,387 s on 16 vCPUs (AMD EPYC)."]}